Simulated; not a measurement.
{"film": "amorphous InGaZnO₄ (cooled at 270 K/ps)", "defect": "one H in an oxygen vacancy", "method": "Plane-wave PAW DFT in VASP 6.6.1, with the potentials In_d, Ga_d_GW, Zn, O and H, at 450 eV, in a periodic amorphous cell of about 72 metal atoms, made self-consistent at the one k-point (¼, ¼, ¼). Each run begins with a rough one in PBEsol, which in a charged cell gives a BRMIX warning, as it starts from neutral atoms. Every run is a single point at a structure that r²SCAN relaxed in our DFT code, in a cell that a learned potential had quenched. A defect's structure is a minimum from a search about one site. It needn't be the lowest there, nor its charge the stable one. The cell has one defect for about 100 O, and a uniform background cancels any charge. Its O are matched to the perfect film's by the least movement, which also names any vacant site, and a distance from the defect is from the nearest of that site and its H. r²SCAN and LAK are meta-GGAs, and HSE06 is a screened hybrid. A shift is a core electron's binding energy, as XPS sees it, less its element's mean in the perfect cell. An initial-state shift has no hole, and is that of the depth of r²SCAN's 1s level, for the metals too. A shift with the hole comes from the cost in total energy of taking an electron from one atom's O 1s, In 3d, Ga 2p or Zn 2p shell and out of the cell, while the valence electrons relax, without spin, and the atoms and the other core electrons are held. That cost less the 1s level's depth is set against its mean over eight O, or two atoms of that metal, drawn at random from the perfect cell, and the difference is added to the initial-state shift. A defect's cell is aligned with the perfect one on the levels of the half of the atoms that lie furthest from the defect. The atoms described are any hydroxyl's O, the nearest metal to any H on metal and, where electrons are trapped, the nearby metal or pair of metals whose spheres gain most s electrons in r²SCAN. Beside an H, those must also match the metals that hold the electrons in our DFT code. If that leaves no O or no metal, the most changed one is added, which is that within 4 Å whose 1s level the defect moves most, up or down. In, Ga and Zn count as bonded to O within 2.65, 2.35 and 2.5 Å, and to H within 2.45, 2.2 and 2.25, and H to O within 1.3.", "film's_making": "The film is modelled by 8 cubic, periodic and stoichiometric cells of 168 atoms, with no surface and no hydrogen of their own. A learned potential cooled each from a melt, at 270 K/ps from 1,900 to 700 K, at no pressure. r²SCAN relaxed the cells to zero pressure, though a cube keeps a shear stress of about 1 GPa, and aged them: it put a vacancy (neutral, and +2) or a proton at each O, or a hydride beside each metal atom, relaxed, undid that and relaxed again, and kept any form that was over 0.04 eV lower with no O–O or metal–metal bond. A wider search can still find lower ones. A sputtered or ALD film isn't made so, and its structure may differ.", "known_errors": "An initial-state shift can have the wrong sign beside a defect: in our first 450 or so defects, r²SCAN's hole added 0.4 to 1.0 eV at a hydroxyl, and took 0.3 to 1.0 eV from a metal with trapped electrons, 0.2 ± 0.1 from a hydride's metal and 0.1 ± 0.2 from an O beside a vacancy. Beside a charged defect that was alone, with no free carriers, the shifts would be roughly 0.2 eV higher for each positive charge and lower for each negative one, which can be 100% of them, and that isn't added. The few drawn atoms leave the zero of the shifts with a hole unsure by about 0.04 eV, or 8% of a shift of 0.5 eV. In five defects' cells, a cutoff of 600 eV or four k-points moved r²SCAN's shifts by at most 0.01 eV, or 2% of their mean size. Between gases, such shifts were within about 5% of those of PySCF with all electrons, though each metal had only two or three gases. No larger cell was tried, and no second code has repeated a film.", "lab_check": "Against hydroxyls' measured O 1s shifts in eight crystalline hydroxides and oxyhydroxides, r²SCAN's were 14% (0.16 eV) off on average, mostly too small, which passes our bar of 25%. LAK's and HSE06's were 12% off. In amorphous InGaZnO₄, ZnGa₂O₄ and ZnAl₂O₄, seven separations of O 1s from a metal's line, less the same in that metal's own oxide, were 92% (0.23 eV) off in r²SCAN, which misses that bar, though the sources themselves scatter by 0.1 to 0.3 eV. The shifts of metal–metal bonds in GaSe and InSe had the right sign and were 33% too small, but are too few for a test. No shift at a vacancy or a hydride was checked.", "series": "XPS shifts: single H atoms in oxygen vacancies in amorphous InGaZnO₄ (cooled at 270 K/ps)", "cell": {"name": "cell 4, site 79", "atoms_with_no_defect": "In24 Ga24 Zn24 O96", "side_Å": 12.87, "film's_density_g/cm³": 5.75}, "charge": "+1", "hydrogen_is": "H on metal", "metals_about_the_vacant_site_in_the_perfect_film": "InGaZn2", "atoms_within_4_Å_of_the_defect_or_described_below,_by_their_numbers_in_this_cell,_xyz_in_Å": "the vacant site: -0.10 0.05 0.32; H 167: 0.00 0.00 0.00; Zn 61: -1.39 -0.95 0.14; In 13: 0.56 1.15 -1.43; Zn 58: -2.03 1.81 0.67; O 106: 1.66 0.53 2.32; O 165: -1.07 -2.04 1.78; O 113: -1.00 2.56 -0.75; O 81: -3.04 0.25 0.12; O 139: -0.97 0.57 -2.77; O 73: 2.22 -2.04 0.49; O 121: 1.62 -0.53 -2.55; Ga 26: 2.83 -0.44 1.33; O 87: -1.84 -2.61 -0.73; O 161: -1.70 1.85 2.55; In 12: 0.32 1.98 3.08; O 148: 2.40 2.33 -0.61; In 4: 2.60 -2.16 -1.64; O 122: 1.08 3.42 1.70; O 98: 3.92 -0.05 -0.09; Zn 60: -2.02 2.21 -2.55; Zn 67: -1.19 -3.70 0.79; In 15: -0.15 -0.98 -3.86", "about_this_form": ["The film doesn't go back once this defect is undone, so its changes include a lasting rearrangement."], "atoms": [{"line": "O 1s of atom 165", "is": "the most changed O within 4 Å", "neighbours_(and_how_many_O_each_metal_has)": "Ga at 1.78 Å (4 O), Zn at 1.94 Å (4 O), Zn at 2.00 Å (3 O)", "from_the_defect_Å": 2.73, "in_the_perfect_film": "Ga at 1.83 Å (4 O), Ga at 1.88 Å (4 O), Zn at 1.97 Å (4 O)", "moved_from_there_Å": 0.57, "initial-state_shift_in_r²SCAN_eV": -0.32, "of_which_the_change_from_the_perfect_film_eV": -0.79, "shift_with_the_hole_eV": {"r²SCAN": -0.17, "LAK": -0.18, "HSE06": -0.19}}, {"line": "Zn 2p of atom 61", "is": "the nearest metal to an H on metal", "neighbours": "O at 1.93, 2.00 and 2.04 Å; H at 1.69 Å; nearest metal Zn at 2.83 Å", "from_the_defect_Å": 1.64, "in_the_perfect_film": "O at 1.88, 1.96, 2.05 and 2.07 Å; nearest metal Zn at 2.75 Å", "moved_from_there_Å": 1.02, "initial-state_shift_in_r²SCAN_eV": 0.4, "of_which_the_change_from_the_perfect_film_eV": 0.36, "shift_with_the_hole_eV": {"r²SCAN": 0.08, "LAK": 0.07, "HSE06": 0.08}}], "other_atoms_within_4_Å": {"columns": "the atom (and its neighbours), its distance from the defect in Å, its initial-state shift in r²SCAN, and the change in that from the perfect film, in eV", "rows": ["In 13 (5 O and 1 H, was 6 O) 1.92 0.15 0.28", "Zn 58 (3 O, was 4 O) 2.63 0.80 0.47", "O 106 (InGa2) 2.71 -0.14 -0.54", "O 113 (InZn3) 2.84 0.19 0.24", "O 81 (GaZn3) 2.95 0.27 0.04", "O 139 (In2Zn, was In2Zn2) 2.99 -0.99 -0.61", "O 73 (InGa2) 3.05 0.52 -0.09", "O 121 (In4, was In3) 3.07 0.23 0.34", "Ga 26 (4 O) 3.14 0.26 0.09", "O 87 (InZn3) 3.28 -0.49 -0.29", "O 161 (InGaZn) 3.28 0.50 0.14", "In 12 (5 O) 3.39 0.24 -0.09", "O 148 (In3Ga) 3.40 0.31 0.10", "In 4 (5 O, was 6 O) 3.76 0.79 0.29", "O 122 (In2Zn2) 3.83 0.12 -0.03", "O 98 (Ga2Zn, was InGaZn) 3.92 0.31 0.75", "Zn 60 (4 O) 3.93 -0.21 -0.23", "Zn 67 (4 O) 3.93 -0.02 -0.18", "In 15 (6 O) 3.99 0.00 -0.06"]}, "initial-state_shifts_in_r²SCAN_of_the_cell's_95_O": {"mean_change_from_the_perfect_film_of_the_12_within_4_Å_eV": -0.06, "greatest_eV": {"here": 0.84, "at_the_same_sites_in_the_perfect_film": 0.72}, "number_over_+0.8_eV": {"here": 1, "at_the_same_sites_in_the_perfect_film": 0}}, "rough_addition_to_the_shifts_beside_the_defect_if_it_were_alone,_with_no_background_or_free_carriers,_as_a_point_charge_in_the_film's_calculated_static_permittivity_eV": 0.21, "mean_seconds_for_one_hole_on_16_vCPUs,_with_the_last_two_starting_from_r²SCAN's_orbitals": {"the start in PBEsol": 280, "r²SCAN": 422, "LAK": 468, "HSE06": 2511}, "run_times": ["r²SCAN ground state, with core levels and field gradients, in VASP, 2 runs (168 atoms): 701 to 773 s each on 16 vCPUs (AMD EPYC, Intel Xeon).", "single points with a core hole in r²SCAN, then LAK, then HSE06, in VASP, 2 runs (168 atoms): 3,549 to 3,817 s each on 16 vCPUs (AMD EPYC, Intel Xeon).", "LAK ground state, with core levels and field gradients, in VASP (168 atoms): 839 s on 16 vCPUs (Intel Xeon).", "HSE06 ground state, with core levels and field gradients, in VASP (168 atoms): 3,190 s on 16 vCPUs (AMD EPYC)."]}